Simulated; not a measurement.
{"formula": "Cu2MgSiSe4", "space_group": "Pmn2_1", "property": "surface energy and band edges", "of": {"face": "(0 1 0)", "termination": "2 Se, with 2 Cu at 0.12 Å beneath it as cut"}, "method": {"name": "r²SCAN on a slab, with HSE06 for the band edges that are marked so", "program": "dft", "known_error": "In our tests on ten faces, ionisation energies were on average 0.4 eV off in HSE06 and 0.8 in r²SCAN, and up to 1.1 and 1.7 too low (MgO), and seven faces' affinities 0.3 and 0.4 eV off on average, and up to 0.9 and 1.2; the surface energy is untested."}, "notes": ["The cut breaks 7.7 Cu–Se (2.44 Å) bonds per nm², for the two new faces together.", "The slab is bare and stoichiometric. A learned potential (PET-OMat) chose its cut and starting positions, from which r²SCAN relaxed it, with its middle held. A reconstruction may have been missed.", "The remaining notes are on the crystal's structure and ground state.", "r²SCAN puts Cu's and Ag's filled d levels too high, so such a compound's gap is typically 0.6 to 1.1 eV too narrow, and can close."], "values": {"surface_energy_J_per_m2": 0.21, "ionisation_energy_eV": 5.04, "electron_affinity_eV": 3.7, "ionisation_energy_hse06_eV": 5.65, "electron_affinity_hse06_eV": 3.55, "gap_at_face_eV": 1.34, "tensile_surface_stress_averaged_over_directions_N_per_m": 0.3, "outer_atoms_move_out_from_slab_middle_A": {"Se": 0.08}}, "structure": {"cell": {"a": 7.955, "b": 6.782, "c": 6.514}, "sites": [["Cu", "4b", 0.2475, 0.1769, 0], ["Mg", "2a", 0, 0.3461, 0.4891], ["Si", "2a", 0, 0.6764, 0.9915], ["Se", "2a", 0, 0.3532, 0.887], ["Se", "2a", 0, 0.6966, 0.3441], ["Se", "4b", 0.2315, 0.8408, 0.8679]], "relaxed_in": "r²SCAN", "starting_structure": "a measured one from the Crystallography Open Database", "slab": {"atoms": 48, "thickness_A": 20.3, "surface_cell": {"a": 6.51, "b": 7.96, "gamma": 90.0}}}, "ground_state": {"method": "r²SCAN", "program": "dft", "energy_above_hull_meV_per_atom": 14, "magnetic_order": "none"}, "run_times": {"this_property": ["The learned potential PET-OMat, first guess at the structure, which DFT may not use (16 atoms): 10 s on 4 vCPUs (AMD EPYC).", "The learned potential PET-OMat, screening and relaxations of candidate slabs, 3 runs (at most 128 atoms): from 1.9 min (1 face) to 8.0 min (15 faces) on 16 vCPUs (AMD EPYC), summing to 12 min.", "r²SCAN relaxation in a fixed cell, 6 runs (cell with vacuum): from 94 s (32 atoms, 6 k-points, 5 steps) to 17 min (96 atoms, 3 k-points, 5 steps) on 16 vCPUs (AMD EPYC), summing to 33 min.", "r²SCAN single point, 7 runs: from 32 s (16 atoms, 64 k-points) to 3.0 min (32 atoms, 8 k-points, cell with vacuum) on 4 vCPUs, summing to 9.4 min.", "r²SCAN single point, 5 runs (cell with vacuum): from 50 s (64 atoms, 2 k-points) to 11 min (96 atoms, 8 k-points) on 16 vCPUs (AMD EPYC), summing to 17 min.", "r²SCAN single point with band energies, 3 runs (cell with vacuum): from 3.1 min (48 atoms, 12 k-points, bands at 16 k-points) to 27 min (96 atoms, 8 k-points, bands at 14 k-points) on 16 vCPUs (AMD EPYC), summing to 34 min.", "r²SCAN single point with band energies, 2 runs (16 atoms, bands at 1 k-point): 24 s (24 k-points) and 41 s (54 k-points) on 4 vCPUs (Intel Xeon).", "HSE06 single point with band energies (16 atoms, 54 k-points, bands at 1 k-point): 8.7 min on 16 vCPUs (AMD EPYC).", "HSE06 single point, 2 runs (32 atoms, 4 k-points, cell with vacuum): 6.0 to 16 min each on 16 vCPUs (AMD EPYC).", "HSE06 single point (64 atoms, 2 k-points, cell with vacuum): 63 min on 32 vCPUs (AMD EPYC).", "Together these used 68 vCPU-hours.", "These runs were for 3 cuts of its faces together."]}}